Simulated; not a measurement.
{"formula": "K2B4O5(OH)4", "space_group": "Pbcn", "property": "band gap under pressure", "method": {"name": "r²SCAN, from cells of slightly less and more volume with the shape and atoms relaxed, at 0 K", "program": "dft", "known_error": "In our tests of r²SCAN on nine mostly stiff crystals without moments, the gap's dE/d ln V was on average 1.0 eV from the measured one and its dE/dP 7 meV per GPa, though a soft crystal's error per GPa can be many times that."}, "notes": ["The remaining notes are on the crystal's structure and ground state.", "The gap in r²SCAN is typically 20 to 30% too narrow, by our tests."], "values": {"gap_slope_with_pressure_meV_per_GPa": 135, "gap_slope_with_log_volume_eV": -4.12, "least_direct_gap_slope_with_log_volume_eV": -4.12, "hydrostatic_bulk_modulus_GPa": 30.5}, "structure": {"cell": {"a": 10.156, "b": 6.635, "c": 12.129}, "sites": [["K", "8d", 0.1398, 0.1585, 0.0683], ["H", "8d", 0.0856, 0.3341, 0.4998], ["H", "8d", 0.146, 0.1433, 0.8071], ["B", "8d", 0.0467, 0.3719, 0.659], ["B", "8d", 0.1676, 0.4604, 0.3083], ["O", "4c", 0, 0.7547, 0.25], ["O", "8d", 0.0604, 0.5142, 0.8758], ["O", "8d", 0.0855, 0.2496, 0.5657], ["O", "8d", 0.1625, 0.4929, 0.6987], ["O", "8d", 0.2211, 0.1175, 0.8563]], "relaxed_in": "r²SCAN", "starting_structure": "a measured one from the Crystallography Open Database"}, "ground_state": {"method": "r²SCAN", "program": "dft", "energy_above_hull_meV_per_atom": 0, "band_gap_eV": 5.86, "magnetic_order": "none"}, "notes_on_the_results": {"notes": ["With 2% less and more volume (steps of 0.02 in ln V), and the shape and atoms relaxed, the pressure changes by +0.65 and −0.58 GPa, which is a bulk modulus of 30.5 GPa. Each 1% of volume changes a by 0.31%, b by 0.53% and c by 0.16%.", "The r²SCAN gap changes by +83 meV when squeezed and by −82 meV when stretched, so dE/d ln V is −4.12 eV and dE/dP is 135.0 meV per GPa.", "The gap stays direct, so the least direct gap has nearly the same slope."]}, "run_times": {"this_property": ["r²SCAN relaxation in a fixed cell, 8 runs (76 atoms, 54 k-points): from 22 s (3 steps) to 1.9 min (7 steps) on 16 vCPUs, summing to 8.2 min.", "r²SCAN single point with band energies, 3 runs (76 atoms, 12 k-points, bands at 19 k-points): 20 to 32 s each on 16 vCPUs (Intel Xeon), summing to 80 s.", "Together these used 2.5 vCPU-hours."]}}